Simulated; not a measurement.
{"formula": "Mg2Pd7Sb2", "space_group": "Imm2", "property": "orbital make-up of the electronic states", "method": {"name": "r²SCAN, with Löwdin's projections of the states", "program": "our DFT code", "known_error": "In our tests on 61 crystals, our DFT code and VASP agreed within 0.05 eV on a centre and 1 point on a share nine times in ten, but another choice of orbitals often changes a share by 10 to 60% of itself, and typically moves a centre by 0.1 eV, or by 0.3 for an early metal's d and 0.7 for a metal's p."}, "notes": ["Our DFT code projects the states on free atoms' orbitals, made orthogonal by Löwdin's method, and our own script averages over energy, so counts and shares are approximate.", "A shell's centre is the mean energy of the middle 80% of its filled states, over all its element's atoms, and its marks are the means around their 10% and 90% points. Its count includes its share of the bonds, so a formally empty shell has one too.", "Energies are from the Fermi level, and states are counted down to −12 eV, or −17 for Sb 5s and Sb 5p. A shell may have gaps between its marks, so its centre is a mean and needn't be a level. Weight in a distant band can pull a mark far out, and the centre too.", "Densities of states are of both spins, and are converged to about 5%, except beside narrow peaks and in dips. Those at the Fermi level are averaged over about 0.1 eV, so beside a steep edge they take in its tail.", "The rest of the states lies in shells that aren't named, such as most elements' outer s, or in no orbital, as between the atoms. Most metals' empty p shells aren't projected on, so their neighbours' counts and shares take in part of that weight.", "These states are calculated without spin–orbit coupling, which would split Sb 5p."], "structure": {"cell": {"a": 4.204, "b": 12.337, "c": 7.112}, "sites": [["Mg", "2a", 0, 0, 0], ["Mg", "2b", 0, 0.5, 0.1807], ["Pd", "2a", 0, 0, 0.3901], ["Pd", "4d", 0, 0.1397, 0.7106], ["Pd", "4d", 0, 0.3413, 0.9304], ["Pd", "4d", 0, 0.3556, 0.4969], ["Sb", "4d", 0, 0.2048, 0.2232]], "relaxed_in": "r²SCAN", "starting_structure": "a calculated one from the Alexandria database"}, "values": {"filled_shells": {"Pd 4d": {"electrons_per_atom": 9.5, "centre_eV": -3.06, "lower_mark_eV": -4.9, "upper_mark_eV": -1.5}, "Sb 5s": {"electrons_per_atom": 1.6, "centre_eV": -10.41, "lower_mark_eV": -11.5, "upper_mark_eV": -3.1}, "Sb 5p": {"electrons_per_atom": 3.4, "centre_eV": -4.44, "lower_mark_eV": -6.3, "upper_mark_eV": -0.7}}, "states_at_the_fermi_level_per_eV_per_atom": 0.33, "mean_states_per_eV_per_atom_in_ranges_from_the_fermi_level": {"−1.5 to 0 eV": 0.51, "−0.3 to 0 eV": 0.36, "0 to 0.3 eV": 0.35, "0 to 1.5 eV": 0.31}, "shares_at_the_fermi_level_percent": {"Pd 4d": 44, "Sb 5p": 26, "Sb 5s": 4, "the rest": 26}, "states_at_the_fermi_level_per_eV_per_atom_of_its_element": {"Pd 4d": 0.23, "Sb 5s": 0.073, "Sb 5p": 0.46}}, "ground_state": {"method": "r²SCAN", "program": "our DFT code", "energy_above_hull_meV_per_atom": 84, "magnetic_order": "none"}, "notes_on_the_results": {"notes": ["Within 1.5 eV of the Fermi level the density of states, per eV and atom and averaged over about 0.1 eV, is highest (1.20) at the lower end of that range. Within 1.5 eV of the Fermi level it is lowest (0.27) at +0.60 eV."]}, "run_times": {"this_property": ["Our DFT code, r²SCAN single point with density of states (11 atoms, 9×9×9 k-mesh, 17×17×17 k-mesh for the density of states): 4.2 min on 16 vCPUs (Intel Xeon)."]}}